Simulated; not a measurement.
{"formula": "Ca3Rh6Sn5", "space_group": "Pmmn", "property": "relaxed structure and formation energy", "method": {"name": "r²SCAN", "program": "dft", "known_error": "On alloys and other crystals with few anions or none in our tests, it missed measured formation enthalpies by 0.05 eV per atom and volumes by 1.5% on average. Its competing phases and elements may have used any of our builds. Put on one zero, their energies agreed within 0.13 meV per atom in nine of ten, but about one magnetic run in fifty ended in another state."}, "notes": ["A learned potential took the relaxation's first steps, and DFT finished it. No distortion of lower symmetry was looked for, except any that an order of spins or orbitals brings, so the crystal may be unstable against one.", "The values with spin–orbit coupling rest on a further run, with no atom moved. All the others leave it out.", "The hull is built from a list of measured and predicted phases of these elements, in the same method. Most of those were relaxed by a learned potential and then loosely by DFT, which in a few left the potential's cell as it was.", "In our tests the cohesive energies of 22 transition metals missed by 0.4 eV per atom on average, and a compound carries its elements' errors in proportion.", "The states at the Fermi level are averaged over about 0.1 eV.", "A label such as Ca1 counts that element's sites, in the structure's order.", "The formation energy is relative to fcc Ca, fcc Rh and grey Sn.", "Our list of phases has no other structure of this formula, so none was compared.", "r²SCAN puts grey tin, the reference for Sn, about 0.1 eV per atom too far below white tin, the metal (against the real difference in Mehl et al., arXiv:2010.07168). So a metal's formation energy can be about 0.1 eV too high for each Sn atom, as our fit to measured intermetallics also finds, with a wide scatter. That changes its energy above the hull only where elemental Sn is a competing phase."], "structure": {"origin_choice": 2, "cell": {"a": 4.315, "b": 13.53, "c": 9.917}, "sites": [["Ca", "2a", 0.25, 0.25, 0.2312], ["Ca", "4e", 0.25, 0.5806, 0.255], ["Rh", "2b", 0.25, 0.75, -0.0045], ["Rh", "2b", 0.25, 0.75, 0.5199], ["Rh", "4e", 0.25, 0.0831, 0.9976], ["Rh", "4e", 0.25, 0.5482, 0.594], ["Sn", "2a", 0.25, 0.25, 0.8596], ["Sn", "4e", 0.25, 0.132, 0.5061], ["Sn", "4e", 0.25, 0.5822, 0.8536]], "relaxed_in": "r²SCAN", "before_relaxation": {"source": "a calculated one from the Alexandria database", "space_group": "Pmmn", "origin_choice": 2, "cell": {"a": 4.373, "b": 13.715, "c": 9.737}, "sites": [["Ca", "2a", 0.25, 0.25, 0.2208], ["Ca", "4e", 0.25, 0.5756, 0.2545], ["Rh", "2b", 0.25, 0.75, 0.0086], ["Rh", "2b", 0.25, 0.75, 0.5366], ["Rh", "4e", 0.25, 0.0844, 0.9907], ["Rh", "4e", 0.25, 0.546, 0.5914], ["Sn", "2a", 0.25, 0.25, 0.8401], ["Sn", "4e", 0.25, 0.1346, 0.5042], ["Sn", "4e", 0.25, 0.586, 0.856]]}}, "values": {"formation_energy_eV_per_atom": -0.642, "energy_above_hull_meV_per_atom": 13, "cohesive_energy_eV_per_atom": 4.58, "band_gap_eV": 0.0, "states_at_fermi_level_per_eV_per_atom": 0.34, "unenhanced_sommerfeld_coefficient_mJ_per_K2_per_mol_of_atoms": 0.79, "density_g_per_cm3": 7.64, "volume_Å3_per_atom": 20.68, "magnetic_order": "none", "formation_energy_with_spin_orbit_eV_per_atom": -0.639, "band_gap_with_spin_orbit_eV": 0.0, "states_at_fermi_level_with_spin_orbit_per_eV_per_atom": 0.34, "dimensions_of_bonding": 3, "is_polar": false, "nearest_neighbours_Å": {"Rh–Sn": 2.59, "Ca–Rh": 3.12}, "neighbours": {"Ca1": "6 Rh (2 at 3.12, 2 at 3.24 and 2 at 3.28 Å) and 6 Sn (2 at 3.16 and 4 at 3.24 Å) [1 more Sn at 3.69 Å]", "Ca2": "8 Rh at 3.15 to 3.49 Å and 6 Sn (2 at 3.27, 2 at 3.28 and 2 at 3.35 Å) [1 more Sn at 3.81 Å]", "Rh1 and Rh3": "4 Sn at 2.59 to 2.67 Å, 4 Ca at 3.12 to 3.45 Å and 4 Rh at 3.12 Å", "Rh2": "4 Sn at 2.70 Å, 2 Rh at 2.83 Å and 4 Ca (2 at 3.28 and 2 at 3.49 Å)", "Rh4": "4 Sn (1 at 2.59, 1 at 2.61 and 2 at 2.63 Å), 3 Rh (1 at 2.83 and 2 at 3.14 Å) and 3 Ca (2 at 3.15 and 1 at 3.39 Å)", "Sn1": "4 Rh (2 at 2.59 and 2 at 2.64 Å) and 4 Ca at 3.35 Å [1 more Ca at 3.69 Å]", "Sn2": "5 Rh (1 at 2.59, 2 at 2.63 and 2 at 2.70 Å), 3 Ca (1 at 3.16 and 2 at 3.28 Å) and 1 Sn at 3.19 Å [1 more Ca at 3.81 Å]", "Sn3": "5 Rh (3 at 2.61, 1 at 2.65 and 1 at 2.67 Å) and 4 Ca (2 at 3.24 and 2 at 3.27 Å)"}, "lowest_mixture_of_other_formulas": [{"formula": "Ca4Rh7Sn6", "space_group": "Im-3m", "share_of_atoms": 0.607, "formation_energy_eV_per_atom": -0.672, "structure_is_by_analogy": true}, {"formula": "CaRh3Sn2", "space_group": "P6mm", "share_of_atoms": 0.214, "formation_energy_eV_per_atom": -0.603, "structure_is_from": "Alexandria"}, {"formula": "CaRh2Sn2", "space_group": "P4/nmm", "share_of_atoms": 0.179, "formation_energy_eV_per_atom": -0.658, "structure_is_from": "Alexandria"}], "energy_above_that_mixture_meV_per_atom": 13}, "notes_on_the_results": {"notes": ["No lower state came from starting with parallel or opposed spins."]}, "run_times": {"relaxation_and_ground_state": ["The learned potential PET-MAD, first guess at the structure, which DFT may not use (28 atoms): 14 s on 4 vCPUs (AMD EPYC).", "r²SCAN single point (28 atoms, 16 k-points, spin-polarised): 21 s on 4 vCPUs (AMD EPYC).", "r²SCAN single point, 14 runs: from 7 s (28 atoms, 72 k-points, light settings) to 1.9 min (56 atoms, 32 k-points, spin-polarised, light settings) on 16 vCPUs, summing to 8.2 min.", "r²SCAN relaxation (28 atoms, 72 k-points, 7 steps): 57 s on 16 vCPUs (Intel Xeon).", "r²SCAN single point with band energies (28 atoms, 84 k-points, bands at 108 k-points): 69 s on 16 vCPUs (Intel Xeon).", "r²SCAN single point with density of states (28 atoms, 63 k-points, 504-point k-mesh for the density of states): 60 s on 16 vCPUs (Intel Xeon).", "r²SCAN+SOC single point with density of states (28 atoms, 63 k-points, 504-point k-mesh for the density of states): 5.3 min on 16 vCPUs (Intel Xeon).", "Together these used 4.5 vCPU-hours."]}}